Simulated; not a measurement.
{"formula": "Ba5P2OSe", "space_group": "Cmc2_1", "property": "relaxed structure and formation energy", "method": {"name": "r²SCAN+rVV10", "program": "dft", "known_error": "On compounds with a large volume per atom in our tests, it missed measured formation enthalpies by 0.06 eV per atom and volumes by 1.7% on average. Its competing phases and elements may have used any of our builds. Put on one zero, their energies agreed within 0.13 meV per atom in nine of ten, but about one magnetic run in fifty ended in another state."}, "notes": ["The hull is built from a list of measured and predicted phases of these elements, in the same method. Most of those were relaxed by a learned potential and then loosely by DFT, which in a few left the potential's cell as it was.", "A label such as Ba1 counts that element's sites, in the structure's order.", "Our list of phases has no other structure of this formula, so none was compared."], "caution": "Some of these results are doubtful; see the notes after them.", "values": {"formation_energy_eV_per_atom": -1.828, "energy_above_hull_meV_per_atom": 43, "cohesive_energy_eV_per_atom": 4.47, "band_gap_eV": 0.88, "gap_is_direct": true, "least_direct_gap_eV": 0.88, "density_g_per_cm3": 4.87, "volume_Å3_per_atom": 31.98, "magnetic_order": "none", "dimensions_of_bonding": 3, "is_polar": true, "nearest_neighbours_Å": {"Ba–O": 2.43, "Ba–P": 3.22, "Ba–Se": 3.23}, "neighbours": {"Ba1": "1 O at 2.43 Å and 4 P (2 at 3.43 and 2 at 3.53 Å)", "Ba2": "4 P (2 at 3.22 and 2 at 3.53 Å), 1 Se at 3.23 Å and 1 O at 3.34 Å [BaP₄SeO octahedron, uneven bonds, angles 76 to 100°]", "Ba3": "1 O at 2.62 Å, 2 Se at 3.29 Å and 3 P (2 at 3.43 and 1 at 3.57 Å) [BaOSe₂P₃ octahedron, uneven bonds, angles 85 to 102°]", "Ba4": "3 P (1 at 3.24 and 2 at 3.28 Å) and 2 Se at 3.29 Å [BaP₃Se₂ square pyramid]", "Ba5": "2 O at 2.51 Å (136° apart), 1 Se at 3.25 Å and 2 P at 3.35 and 3.43 Å", "P1": "8 Ba at 3.22 to 3.57 Å", "P2": "8 Ba at 3.24 to 3.53 Å", "O": "5 Ba (4 at 2.43 to 2.62 and 1 at 3.34 Å)", "Se": "6 Ba (1 at 3.23, 1 at 3.25 and 4 at 3.29 Å)"}, "shortest_distances_of_other_pairs_Å": {"Ba–Ba": 3.63}, "lowest_mixture_of_other_formulas": [{"formula": "Ba4P2O", "space_group": "Cmce", "share_of_atoms": 0.778, "formation_energy_eV_per_atom": -1.722, "structure_is_from": "the Materials Project"}, {"formula": "BaSe", "space_group": "Fm-3m", "share_of_atoms": 0.222, "formation_energy_eV_per_atom": -2.395, "structure_is_from": "the Materials Project"}], "energy_above_that_mixture_meV_per_atom": 43}, "structure": {"cell": {"a": 4.667, "b": 18.431, "c": 13.383}, "sites": [["Ba", "4a", 0, 0.029, 0], ["Ba", "4a", 0, 0.1541, 0.2611], ["Ba", "4a", 0, 0.1522, 0.6201], ["Ba", "4a", 0, 0.2224, 0.9509], ["Ba", "4a", 0, 0.5003, 0.2384], ["P", "4a", 0, 0.3453, 0.5958], ["P", "4a", 0, 0.3982, 0.9458], ["O", "4a", 0, 0.0147, 0.6715], ["Se", "4a", 0, 0.328, 0.2917]], "relaxed_in": "r²SCAN+rVV10", "before_relaxation": {"source": "a calculated one from the Alexandria database", "space_group": "Cmc2_1", "cell": {"a": 4.642, "b": 19.957, "c": 13.099}, "sites": [["Ba", "4a", 0, 0.0089, 0], ["Ba", "4a", 0, 0.1369, 0.2265], ["Ba", "4a", 0, 0.1605, 0.5769], ["Ba", "4a", 0, 0.2109, 0.9143], ["Ba", "4a", 0, 0.4621, 0.2581], ["P", "4a", 0, 0.3772, 0.5301], ["P", "4a", 0, 0.3917, 0.9079], ["O", "4a", 0, 0.0433, 0.6741], ["Se", "4a", 0, 0.2953, 0.2346]]}}, "notes_on_the_results": {"notes": ["DFT reaches this structure both by itself and after a learned potential has taken the relaxation's first steps. No distortion of lower symmetry was looked for, except any that an order of spins or orbitals brings, so the crystal may be unstable against one.", "The crystal's relaxation moved far from the starting structure.", "Through its 2 to 4 P, 0 to 2 O and 0 to 2 Se, each Ba shares faces with 0 to 3 Ba, edges with 4 to 10 Ba, and corners with 10 to 14 Ba (Ba–P/O/Se–Ba 77 to 174°).", "The formation energy is relative to bcc Ba, black P (measured enthalpies usually start from red P or else from white P, which lies higher), O₂ molecules and trigonal Se.", "No moments survive from a start with parallel spins.", "The band gap is direct, at the zone-boundary point k = (0, 1, 0). Here k is in the reciprocal axes of the conventional cell.", "At its size, the gap in r²SCAN+rVV10 is typically 20 to 40% too narrow, by our tests, and can be under half the real one."]}, "run_times": {"relaxation_and_ground_state": ["The learned potential PET-MAD, first guess at the structure, which DFT may not use (18 atoms): 16 s on 4 vCPUs (AMD EPYC).", "r²SCAN+rVV10 single point, 2 runs (18 atoms, 20 k-points, spin-polarised): 96 s to 1.7 min each on 4 vCPUs (AMD EPYC).", "r²SCAN+rVV10 single point (18 atoms, 80 k-points): 18 s on 16 vCPUs (AMD EPYC).", "r²SCAN+rVV10 relaxation, 3 runs (18 atoms): from 9 s (20 k-points, 2 steps) to 48 s (40 k-points, 7 steps) on 16 vCPUs (AMD EPYC), summing to 69 s.", "r²SCAN+rVV10 relaxation (18 atoms, 10 k-points, 11 steps): 2.0 min on 4 vCPUs (AMD EPYC).", "r²SCAN+rVV10 single point with band energies, 2 runs (18 atoms, 80 k-points): 21 s (bands at 18 k-points) and 43 s (bands at 66 k-points) on 16 vCPUs (AMD EPYC).", "Together these used 62 vCPU-minutes."]}}